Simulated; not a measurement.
{"series": "Ions by the loss of OAc from Ga(OAc)ₙ, in the gas", "what_changes": "the number of OAc ligands, n", "about": "These values are gathered from the members' own records, and the series may have further members that aren't given here. A pair of members is compared in the methods that have both. The methods disagree on it if two put it in opposite orders, each by more than any stated margin, and it's otherwise too close to tell if one is within that margin. Signs are counted likewise. A percentage is null where the mean size is within the margin. Agreement between methods doesn't show that they're right.", "quantities": [{"quantity": "the threshold at 0 K of dissociative attachment, with the electron on what is lost, in eV", "methods_and_checks": ["A threshold is the least energy that an electron has to bring for the parts at rest, with no barrier or resonance calculated, and a negative one means that the step gives out energy. Single points in PySCF, in a triple-zeta basis with diffuse functions (quadruple zeta for CCSD(T)), on ωB97X-D3(BJ) structures, with a shared spin–orbit shift and, unless the value is vertical, zero-point energy. A member may never have been made. Each ion has the lowest form that any start reached. Other isomers weren't searched for, and may lie lower. Thresholds of attachment aren't checked against measurements."], "members": [{"member": "e⁻ + Ga(OAc) → Ga + OAc⁻", "ωB97M-V": 1.52, "PBE0-D3(BJ)": 1.5, "r²SCAN-D4": 1.55, "B2GP-PLYP-D3(BJ)": 1.56, "CCSD(T)": 1.52}, {"member": "e⁻ + Ga(OAc)2 → Ga(OAc) + OAc⁻", "ωB97M-V": -0.93, "PBE0-D3(BJ)": -0.81, "r²SCAN-D4": -0.62, "B2GP-PLYP-D3(BJ)": -0.82}, {"member": "e⁻ + Ga(OAc)3 → Ga(OAc)2 + OAc⁻", "ωB97M-V": 1.43, "PBE0-D3(BJ)": 1.34, "r²SCAN-D4": 1.38, "B2GP-PLYP-D3(BJ)": 1.48}], "agreement": {"margin": 0.05, "all methods": {"on_each_member's_sign": {"agree": 3, "disagree": 0}, "on_each_pair's_order": {"agree": 3, "disagree": 0}}, "PBE0-D3(BJ) against ωB97M-V": {"on_each_member's_sign": {"agree": 3, "disagree": 0}, "on_each_pair's_order": {"agree": 3, "disagree": 0}, "mean_difference": 0.00333, "mean_absolute_difference_as_percent_of_the_mean_size": 5.9, "mean_absolute_difference_in_changes_between_members_as_percent_of_their_mean_size": 8.6}, "r²SCAN-D4 against ωB97M-V": {"on_each_member's_sign": {"agree": 3, "disagree": 0}, "on_each_pair's_order": {"agree": 3, "disagree": 0}, "mean_difference": 0.0967, "mean_absolute_difference_as_percent_of_the_mean_size": 10.1, "mean_absolute_difference_in_changes_between_members_as_percent_of_their_mean_size": 14.7}, "B2GP-PLYP-D3(BJ) against ωB97M-V": {"on_each_member's_sign": {"agree": 3, "disagree": 0}, "on_each_pair's_order": {"agree": 3, "disagree": 0}, "mean_difference": 0.0667, "mean_absolute_difference_as_percent_of_the_mean_size": 5.2, "mean_absolute_difference_in_changes_between_members_as_percent_of_their_mean_size": 2.9}}}, {"quantity": "the threshold at 0 K of dissociative ionisation, in eV", "methods_and_checks": ["A threshold is the least energy that an electron has to bring for the parts at rest, with no barrier or resonance calculated, and a negative one means that the step gives out energy. Single points in PySCF, in a triple-zeta basis with diffuse functions (quadruple zeta for CCSD(T)), on ωB97X-D3(BJ) structures, with a shared spin–orbit shift and, unless the value is vertical, zero-point energy. A member may never have been made. Each ion has the lowest form that any start reached. Other isomers weren't searched for, and may lie lower. The check that follows covers only the members that are marked as within it. On 16 measured thresholds of dissociative ionisation (of halomethanes, three hydrides and three carbonyls), ωB97M-V is off by a mean of 0.25 eV (2.1%), which passes the limit of 3% that was set beforehand, as do its trends."], "members": [{"member": "e⁻ + Ga(OAc) → Ga⁺ + OAc + 2 e⁻", "ωB97M-V": 10.67, "PBE0-D3(BJ)": 10.55, "r²SCAN-D4": 10.58, "B2GP-PLYP-D3(BJ)": 10.66, "CCSD(T)": 10.74}, {"member": "e⁻ + Ga(OAc)2 → Ga(OAc)⁺ + OAc + 2 e⁻", "ωB97M-V": 11.28, "PBE0-D3(BJ)": 11.05, "r²SCAN-D4": 11.02, "B2GP-PLYP-D3(BJ)": 11.24}, {"member": "e⁻ + Ga(OAc)3 → Ga(OAc)2⁺ + OAc + 2 e⁻", "ωB97M-V": 11.08, "PBE0-D3(BJ)": 10.78, "r²SCAN-D4": 10.77, "B2GP-PLYP-D3(BJ)": 11.05}], "agreement": {"margin": 0.05, "all methods": {"on_each_member's_sign": {"agree": 3, "disagree": 0}, "on_each_pair's_order": {"agree": 3, "disagree": 0}}, "PBE0-D3(BJ) against ωB97M-V": {"on_each_member's_sign": {"agree": 3, "disagree": 0}, "on_each_pair's_order": {"agree": 3, "disagree": 0}, "mean_difference": -0.217, "mean_absolute_difference_as_percent_of_the_mean_size": 2.0, "mean_absolute_difference_in_changes_between_members_as_percent_of_their_mean_size": 29.5}, "r²SCAN-D4 against ωB97M-V": {"on_each_member's_sign": {"agree": 3, "disagree": 0}, "on_each_pair's_order": {"agree": 3, "disagree": 0}, "mean_difference": -0.22, "mean_absolute_difference_as_percent_of_the_mean_size": 2.0, "mean_absolute_difference_in_changes_between_members_as_percent_of_their_mean_size": 36.1}, "B2GP-PLYP-D3(BJ) against ωB97M-V": {"on_each_member's_sign": {"agree": 3, "disagree": 0}, "on_each_pair's_order": {"agree": 3, "disagree": 0}, "mean_difference": -0.0267, "mean_absolute_difference_as_percent_of_the_mean_size": 0.2, "mean_absolute_difference_in_changes_between_members_as_percent_of_their_mean_size": 4.9}}}, {"quantity": "the threshold at 0 K of dissociative attachment, with the electron on what remains, in eV", "methods_and_checks": ["A threshold is the least energy that an electron has to bring for the parts at rest, with no barrier or resonance calculated, and a negative one means that the step gives out energy. Single points in PySCF, in a triple-zeta basis with diffuse functions (quadruple zeta for CCSD(T)), on ωB97X-D3(BJ) structures, with a shared spin–orbit shift and, unless the value is vertical, zero-point energy. A member may never have been made. Each ion has the lowest form that any start reached. Other isomers weren't searched for, and may lie lower. Thresholds of attachment aren't checked against measurements."], "members": [{"member": "e⁻ + Ga(OAc) → Ga⁻ + OAc", "note": "One determinant may give only part of the spin–orbit lowering of the free Ga⁻, so thresholds that produce it may be too high.", "ωB97M-V": 4.58, "PBE0-D3(BJ)": 4.18, "r²SCAN-D4": 4.0, "B2GP-PLYP-D3(BJ)": 4.54, "CCSD(T)": 4.51}, {"member": "e⁻ + Ga(OAc)2 → Ga(OAc)⁻ + OAc", "ωB97M-V": 2.35, "PBE0-D3(BJ)": 2.12, "r²SCAN-D4": 2.1, "B2GP-PLYP-D3(BJ)": 2.36}, {"member": "e⁻ + Ga(OAc)3 → Ga(OAc)2⁻ (rearranged) + OAc", "note": "Ga(OAc)2⁻ has 1 stretched or broken Ga–O bond (4.12 Å). So this value isn't comparable with an intact ion's.", "ωB97M-V": 2.29, "PBE0-D3(BJ)": 2.1, "r²SCAN-D4": 2.09, "B2GP-PLYP-D3(BJ)": 2.33}], "agreement": {"margin": 0.05, "all methods": {"on_each_member's_sign": {"agree": 3, "disagree": 0}, "on_each_pair's_order": {"agree": 2, "disagree": 0, "too_close_to_tell": 1}}, "PBE0-D3(BJ) against ωB97M-V": {"on_each_member's_sign": {"agree": 3, "disagree": 0}, "on_each_pair's_order": {"agree": 2, "disagree": 0, "too_close_to_tell": 1}, "mean_difference": -0.273, "mean_absolute_difference_as_percent_of_the_mean_size": 8.9, "mean_absolute_difference_in_changes_between_members_as_percent_of_their_mean_size": 9.2}, "r²SCAN-D4 against ωB97M-V": {"on_each_member's_sign": {"agree": 3, "disagree": 0}, "on_each_pair's_order": {"agree": 2, "disagree": 0, "too_close_to_tell": 1}, "mean_difference": -0.343, "mean_absolute_difference_as_percent_of_the_mean_size": 11.2, "mean_absolute_difference_in_changes_between_members_as_percent_of_their_mean_size": 16.6}, "B2GP-PLYP-D3(BJ) against ωB97M-V": {"on_each_member's_sign": {"agree": 3, "disagree": 0}, "on_each_pair's_order": {"agree": 2, "disagree": 0, "too_close_to_tell": 1}, "mean_difference": 0.00333, "mean_absolute_difference_as_percent_of_the_mean_size": 1.0, "mean_absolute_difference_in_changes_between_members_as_percent_of_their_mean_size": 3.5}}}]}